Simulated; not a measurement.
{"formula": "NdYCrN4", "space_group": "P2_1/m", "property": "band gap", "method": {"name": "HSE06, without phonons or spin–orbit coupling", "program": "our DFT code", "known_error": "In our tests on eight compounds of Cr, Fe, Co or Ni without moments, HSE06's gap was always wider than the measured one, by 0.5 to 2.3 eV, about as much as it lay above plain r²SCAN's."}, "notes": ["HSE06's band edges were sought on its k-mesh, at points where the ground state's bands lie at or near their edges, and where its own levels pointed to a narrower gap. So a place that symmetry doesn't fix is usually taken from those bands, and is only rough.", "Real 4f levels can lie within the gap, and absorb light below it.", "Coordinates of k are in the reciprocal axes of the conventional cell.", "The remaining notes are on the crystal's structure and ground state.", "Nd is calculated as trivalent, with its 4f electrons held in the core, so their moment and levels are left out. Its PAW file is pslibrary's, regenerated with an added f projector that was set by agreement with VASP."], "structure": {"cell": {"a": 5.548, "b": 5.466, "c": 6.803, "beta": 108.27}, "sites": [["Nd", "2e", 0.2207, 0.25, 0.4332], ["Y", "2e", 0.294, 0.25, 0.9613], ["Cr", "2e", 0.7395, 0.25, 0.8073], ["N", "2e", 0.9127, 0.25, 0.0606], ["N", "2e", 0.9395, 0.25, 0.6558], ["N", "4f", 0.4679, 0.5057, 0.2471]], "relaxed_in": "r²SCAN", "starting_structure": "a calculated one from the Alexandria database"}, "values": {"band_gap_eV": 2.29, "gap_type": "indirect", "valence_top_at": "zone-boundary point k = (0.5, 0, 0)", "conduction_bottom_at": "near k = (0.25, 0, 0)", "least_direct_gap_eV": 2.32, "least_direct_gap_at": "zone-boundary point k = (0.5, 0, 0)"}, "ground_state": {"method": "r²SCAN", "program": "our DFT code", "energy_above_hull_meV_per_atom": 40, "band_gap_eV": 1.55, "magnetic_order_without_4f_moments": "none"}, "notes_on_the_results": {"notes": ["At their nearest, the two edges' k-points lie 0.30 Å⁻¹ apart."]}, "run_times": {"this_property": ["Our DFT code, HSE06 single point with band energies (14 atoms, 64 k-points, bands at 3 k-points): 95 s on 16 vCPUs (AMD EPYC)."]}}